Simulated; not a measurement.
{"formula": "Ba2ZnIn3Sn4", "space_group": "P-4m2", "property": "optical response and colour of a metal", "method": {"name": "r²SCAN", "program": "dft", "known_error": "In our tests on 21 metals, its reflectance near 633 nm missed the measured one by 4 percentage points in the median, but by 19 to 28 in copper, TiN and AuAl₂, and in an earlier test by 38 in VN."}, "notes": ["The spectrum is that of independent particles, without local fields or spin–orbit coupling. The free electrons' damping isn't calculated, but taken as 0.1 eV. The transitions between bands are smeared by 0.1 eV, and their lifetimes, which would smooth peaks and dips, are left out.", "A reflectance is a flat surface's at normal incidence, and the colour is that of its mirror reflection in daylight. They and ε are means over polarisations. The film is free-standing and has that mean ε, and the sunlight is AM1.5G. The sphere is far smaller than the wavelength, and a value for a range is a mean over photon energy. The dip is the lowest clear local minimum from 390 to 750 nm, and its place is only rough.", "The lowest plasmon is taken as the first energy at which ε₁ rises through zero with an ε₂ under 2, or under 5 if that zero is sharp. The strongest peak of energy loss can lie far higher. Over 8 eV ε₁ often grazes zero, so the plasmon can be many eV wide, and another zero could have counted. Its energy hasn't been tested against measurement.", "The remaining notes are on the crystal's structure and ground state.", "r²SCAN puts grey tin, the reference for Sn, about 0.1 eV per atom too far below white tin, the metal (against the real difference in Mehl et al., arXiv:2010.07168). So a metal's formation energy can be about 0.1 eV too high for each Sn atom, as our fit to measured intermetallics also finds, with a wide scatter. That changes its energy above the hull only where elemental Sn is a competing phase."], "structure": {"cell": {"a": 5.245, "c": 11.028}, "sites": [["Ba", "2g", 0, 0.5, 0.2441], ["Zn", "1a", 0, 0, 0], ["In", "1b", 0.5, 0.5, 0], ["In", "2g", 0, 0.5, 0.6262], ["Sn", "1c", 0.5, 0.5, 0.5], ["Sn", "1d", 0, 0, 0.5], ["Sn", "2g", 0, 0.5, 0.8834]], "relaxed_in": "r²SCAN", "starting_structure": "a calculated one from the Alexandria database"}, "values": {"unscreened_plasma_energy_of_free_electrons_eV": 4.56, "least_unscreened_plasma_energy_over_polarisations_eV": 1.14, "polarisation_of_plasmon_and_onset": "across c", "lowest_plasmon_eV": 10.91, "interband_onset_eV": null, "reflectance_percent": {"450 nm": 61, "550 nm": 61, "633 nm": 60, "650 nm": 59}, "permittivity_at_633_nm": {"ε1": 2.6, "ε2": 28}, "dip_in_reflectance": {"wavelength_nm": 720, "reflectance_percent": 56}, "interband_ε2": {"0.5 eV": 53, "0.75 eV": 29, "1 eV": 20, "1.25 eV": 22, "1.5 eV": 20, "2 eV": 28, "3 eV": 16, "5 eV": 4.7}, "colour_CIELAB": {"L*": 82, "a*": 0, "b*": 0, "C*": 0}, "sunlight_absorbed_by_an_opaque_piece_percent": 38, "daylight_through_a_10_nm_film_percent": 17, "width_of_hyperbolic_range_eV": 0.3, "absorption_of_a_small_sphere_in_water_um2_per_um3": {"400 to 700 nm": 12, "700 to 1350 nm": 4.5}, "mean_interband_ε2_from_800_to_2500_nm": 26}, "ground_state": {"method": "r²SCAN", "program": "dft", "energy_above_hull_meV_per_atom": 41, "magnetic_order": "none"}, "notes_on_the_results": {"notes": ["The free electrons' plasma energy is 4.56 eV (5.5 across c and 1.1 along c). The plasmon is given for light polarised across c, where the crystal conducts best. With the transitions between bands, the lowest plasmon lies at 10.91 eV, where that polarisation's ε₁ rises through zero and ε₂, with the free electrons' part, is 0.35.", "Up to 8 eV, the mean ε₂ of the transitions between bands has a local peak of 28 at 2.0 eV. For light polarised across c, the ε₂ of the transitions between bands is already over 1 at 0.3 eV, the lowest energy that is looked at, so no onset is given. A clear window, in which it stays under 1 just above the plasmon, is looked for only where the plasmon lies under 5 eV.", "At 633 nm, by axis, ε is −4.3 + 25i across c and 16 + 34i along c. Depending on the polarisation, it reflects 60% across c and 58% along c, a contrast of 3 points by the unrounded values.", "The absorption of a small sphere of it in water has no strong, clear peak between 0.5 and 5 eV, but rises to 107 μm² per μm³ by 5 eV. The sphere's plasmon needs ε₁ near −3.5 and a small ε₂.", "From 0.65 eV to 0.95 eV the crystal is hyperbolic: ε₁ is negative for one polarisation and positive for another, and in both larger in size than ε₂. The loss matters least at 0.76 eV, where ε is −51 + 43i across c and 19 + 12i along c. Its lower end is set by the positive ε₁, and just beyond it ε is 15 + 15i along c. Its upper end is set by the negative ε₁, and just beyond it ε is −27 + 27i across c."]}, "run_times": {"this_property": ["r²SCAN single point with independent-particle optics (10 atoms, 196 k-points, 98-point k-mesh for the optics, 157 bands, k·p interpolation between the k-points): 1.9 min on 4 vCPUs (AMD EPYC)."]}}